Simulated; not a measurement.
{"formula": "Cs2LiUCl6", "space_group": "Fm-3m", "property": "band gap", "method": {"name": "HSE06, without phonons or spin–orbit coupling", "program": "dft", "known_error": "We have no test on such magnets, and in our tests on four magnetic dioxides of actinides HSE06 missed the measured gap by 0.3 eV on average."}, "notes": ["The least direct gap is taken within one spin.", "Spin–orbit coupling, which is left out, splits a partly filled f shell, and may change this gap markedly.", "The remaining notes are on the crystal's structure and ground state.", "The ground state's moments on uranium are the spins alone, without the orbital moments that spin–orbit coupling brings. The real moments on uranium, and their order, may be quite different, or they may vanish.", "r²SCAN+U can choose the wrong magnetic order, or give one to a crystal that really has none."], "caution": "The crystal's structure or ground state is in some doubt; see the notes after the results.", "values": {"band_gap_eV": 3.14, "gap_type": "indirect", "valence_top_at": "L", "conduction_bottom_at": "Γ", "least_direct_gap_eV": 3.18, "least_direct_gap_at": "Γ", "band_gap_with_spin_orbit_eV": null, "sizes_of_the_largest_moments_within_atomic_spheres_μB": {"U": 2.71}}, "structure": {"cell": {"a": 10.696}, "sites": [["Cs", "8c", 0.25, 0.25, 0.25], ["Li", "4a", 0, 0, 0], ["U", "4b", 0.5, 0.5, 0.5], ["Cl", "24e", 0.2426, 0, 0]], "relaxed_in": "r²SCAN+U (U = 1 eV on uranium)", "starting_structure": "a calculated one from the Alexandria database"}, "ground_state": {"method": "r²SCAN+U", "program": "dft", "energy_above_hull_meV_per_atom": 0, "band_gap_eV": 2.49, "band_gap_with_spin_orbit_eV": 2.17, "magnetic_order": "ferromagnetic", "kind_of_order_is_decided_in_this_method": false}, "notes_on_the_results": {"notes": ["Both edges belong to the majority spin.", "HSE06 with spin–orbit coupling isn't set up here for magnets. The change that the coupling makes in r²SCAN+U would leave a gap of 2.82 eV, but what it does to this partly filled shell there needn't hold in HSE06.", "The remaining notes are on the crystal's structure and ground state.", "The magnetic order is undecided, since the lowest states are too close to rank with confidence. The spins lie 7.6 Å or more apart and hardly couple, so they would be paramagnetic at all but the lowest temperatures.", "The gap depends on the order: in r²SCAN+U and on the same k-points, another state, with opposed spins and no net moment, has a gap that is 0.12 eV wider."]}, "run_times": {"this_property": ["HSE06 single point with band energies, 2 runs (10 atoms, 3×3×3 k-mesh, bands at 3 k-points, spin-polarised): 78 s to 1.9 min each on 16 vCPUs (Intel Xeon).", "PBEsol+U single point, 3 runs (10 atoms, 2×2×2 k-mesh, spin-polarised): 9 to 18 s each on 4 vCPUs (Intel Xeon), summing to 38 s.", "PBEsol+U search for the lowest filling of the orbitals (10 atoms, 2×2×2 k-mesh, spin-polarised, light settings): 83 s on 4 vCPUs (Intel Xeon).", "Together these used 60 vCPU-minutes."]}}